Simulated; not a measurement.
{"formula": "MgZn2S3", "space_group": "Cmc2_1", "property": "surface energy and band edges", "of": {"face": "(1 1 0)", "terminations": ["Zn2S2, with MgZnS2 at 1.92 Å beneath it as cut", "MgZnS2, with MgZnS2 at 1.98 Å beneath it as cut"]}, "method": {"name": "r²SCAN on a slab, with HSE06 for the band edges that are marked so", "program": "dft", "known_error": "In our tests on ten faces, ionisation energies were on average 0.4 eV off in HSE06 and 0.8 in r²SCAN, and up to 1.1 and 1.7 too low (MgO), and seven faces' affinities 0.3 and 0.4 eV off on average, and up to 0.9 and 1.2; the surface energy is untested."}, "notes": ["The cut breaks 7.1 Zn–S (2.34 Å) and 2.4 Mg–S (2.45 Å) bonds per nm², for the two new faces together.", "The slab's two sides differ, so its energy and stress are their means, and any pair of numbers is in the order of the terminations.", "The slab is bare and stoichiometric. A learned potential (PET-OMat) chose its cut and starting positions, from which r²SCAN relaxed it, with its middle held. A reconstruction may have been missed.", "The remaining notes are on the crystal's structure and ground state.", "The gap in r²SCAN is typically 20 to 30% too narrow, by our tests."], "structure": {"cell": {"a": 11.644, "b": 6.723, "c": 6.317}, "sites": [["Mg", "4a", 0, 0.1704, 0], ["Zn", "8b", 0.1686, 0.3349, 0.4986], ["S", "4a", 0, 0.1779, 0.6125], ["S", "8b", 0.1726, 0.3394, 0.1278]], "relaxed_in": "r²SCAN", "starting_structure": "a calculated one from the Alexandria database", "slab": {"atoms": 36, "thickness_A": 17.5, "surface_cell": {"a": 6.32, "b": 6.72, "gamma": 90.0}}}, "values": {"mean_surface_energy_J_per_m2": 0.53, "ionisation_energy_eV": [6.58, 6.36], "electron_affinity_eV": [3.33, 3.11], "ionisation_energy_hse06_eV": [7.01, 6.8], "electron_affinity_hse06_eV": [3.18, 2.97], "mean_tensile_surface_stress_averaged_over_directions_N_per_m": 0.1, "outer_atoms_move_out_from_slab_middle_A": [{"S": 0.09, "Zn": -0.44}, {"Zn": -0.43, "S": 0.1, "Mg": -0.35}]}, "ground_state": {"method": "r²SCAN", "program": "dft", "energy_above_hull_meV_per_atom": 17, "magnetic_order": "none"}, "notes_on_the_results": {"notes": ["Another cut of this face gives 0.58 J/m²."]}, "run_times": {"this_property": ["The learned potential PET-OMat, first guess at the structure, which DFT may not use (12 atoms): 14 s on 4 vCPUs (AMD EPYC).", "The learned potential PET-OMat, screening and relaxations of candidate slabs, 3 runs (at most 128 atoms): from 39 s (1 face) to 3.7 min (12 faces) on 16 vCPUs, summing to 5.3 min.", "r²SCAN relaxation in a fixed cell (24 atoms, 9 k-points, cell with vacuum, 4 steps): 38 s on 4 vCPUs (Intel Xeon 6975P-C).", "r²SCAN single point, 4 runs: from 8 s (12 atoms, 64 k-points) to 18 s (12 atoms, 60 k-points) on 4 vCPUs, summing to 57 s.", "r²SCAN relaxation in a fixed cell, 7 runs (cell with vacuum): from 18 s (24 atoms, 9 k-points, 4 steps) to 44 s (72 atoms, 6 k-points, 5 steps) on 16 vCPUs (Intel Xeon), summing to 3.5 min.", "r²SCAN single point, 6 runs (cell with vacuum): from 9 s (24 atoms, 4 k-points) to 67 s (48 atoms, 4 k-points) on 4 vCPUs, summing to 2.6 min.", "r²SCAN single point, 6 runs (cell with vacuum): from 16 s (36 atoms, 12 k-points) to 44 s (72 atoms, 8 k-points) on 16 vCPUs (Intel Xeon), summing to 3.1 min.", "r²SCAN single point with band energies, 4 runs (cell with vacuum): from 40 s (36 atoms, 12 k-points, bands at 16 k-points) to 88 s (72 atoms, 8 k-points, bands at 14 k-points) on 16 vCPUs (Intel Xeon), summing to 3.8 min.", "r²SCAN single point with band energies, 2 runs (12 atoms, bands at 1 k-point): 9 s (3×3×3 k-mesh) and 11 s (36 k-points) on 4 vCPUs (Intel Xeon).", "HSE06 single point (12 atoms, 3×3×3 k-mesh): 10 s on 16 vCPUs (AMD EPYC).", "HSE06 single point, 4 runs (4 k-points, cell with vacuum): from 14 s (24 atoms) to 1.8 min (48 atoms) on 16 vCPUs, summing to 2.8 min.", "Together these used 5.3 vCPU-hours.", "These runs were for 4 cuts of its faces together."]}}